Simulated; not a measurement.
{"formula": "Sr9As4S15", "space_group": "R3m", "property": "electric field gradients and quadrupole couplings", "method": {"name": "r²SCAN+rVV10", "program": "dft", "known_error": "In our tests on 74 crystals, 83 quadrupole couplings of various elements lay typically 10% from the measured ones, and within 25% four times in five, though small ones can be far off."}, "notes": ["The gradients are for atoms at rest. Vzz is the tensor's principal value of largest size. A coupling is the size of eQVzz/h, for the isotope's tabulated quadrupole moment Q (Stone, IAEA, INDC(NDS)-0833, 2021). A site's number counts its element's sites in the structure's order.", "The remaining notes are on the crystal's structure and ground state.", "The gap in r²SCAN+rVV10 is typically 20 to 30% too narrow, by our tests."], "caution": "Some of these results are doubtful; see the notes after them.", "values": {"sites": {"Sr1": {"Vzz_1e21_V_per_m2": -1.96, "asymmetry": 0.96, "isotope": "87Sr", "quadrupole_coupling_size_MHz": 14.5, "highest_NQR_line_MHz": 2.22}, "Sr2": {"Vzz_1e21_V_per_m2": -4.36, "asymmetry": 0.72, "isotope": "87Sr", "quadrupole_coupling_size_MHz": 32.2, "highest_NQR_line_MHz": 5.13}, "As1": {"Vzz_1e21_V_per_m2": -17.9, "asymmetry": 0.0, "Vzz_axis": "along c", "isotope": "75As", "quadrupole_coupling_size_MHz": 135, "highest_NQR_line_MHz": 67.3}, "As2": {"Vzz_1e21_V_per_m2": -15.4, "asymmetry": 0.06, "Vzz_axis": "at 59° to its shortest bond (to S)", "isotope": "75As", "quadrupole_coupling_size_MHz": 116, "highest_NQR_line_MHz": 57.8}, "S1": {"Vzz_1e21_V_per_m2": 1.14, "asymmetry": 0.12, "isotope": "33S", "quadrupole_coupling_size_MHz": 1.92, "highest_NQR_line_MHz": 0.963}, "S2": {"Vzz_1e21_V_per_m2": 14.7, "asymmetry": 0.01, "isotope": "33S", "quadrupole_coupling_size_MHz": 24.6, "highest_NQR_line_MHz": 12.3}, "S3": {"Vzz_1e21_V_per_m2": 15.6, "asymmetry": 0.01, "isotope": "33S", "quadrupole_coupling_size_MHz": 26.1, "highest_NQR_line_MHz": 13.1}, "S4": {"Vzz_1e21_V_per_m2": 16.7, "asymmetry": 0.1, "isotope": "33S", "quadrupole_coupling_size_MHz": 28.0, "highest_NQR_line_MHz": 14.0}}}, "structure": {"cell": {"a": 18.093, "c": 7.6}, "sites": [["Sr", "9b", 0.0844, 0.9156, 0], ["Sr", "18c", 0.1065, 0.4221, 0.1534], ["As", "3a", 0, 0, 0.5822], ["As", "9b", 0.1923, 0.8077, 0.7145], ["S", "9b", 0.146, 0.854, 0.3019], ["S", "9b", 0.2522, 0.7478, 0.891], ["S", "9b", 0.2694, 0.7306, 0.3888], ["S", "18c", 0.0264, 0.4197, 0.5011]], "relaxed_in": "r²SCAN+rVV10", "starting_structure": "a guess, made by putting other elements into another crystal's structure, and relaxing or resizing it with learned potentials"}, "ground_state": {"method": "r²SCAN+rVV10", "program": "dft", "energy_above_hull_meV_per_atom": 0, "magnetic_order": "none"}, "notes_on_the_results": {"notes": ["By Löwdin's projections, As1's p orbital along the axis of Vzz holds 1.15 electrons, and the two across it 0.82 each on average; As2's p orbital along the axis of Vzz holds 1.08 electrons, and the two across it 0.82 each on average. These counts move charge from anions to cations, so they compare only between sites with like neighbours, and to about 0.03 electron. In our tests such counts followed large changes of a gradient, but not always those of about 10%.", "Where the asymmetry is near 1, Vzz's sign and axis say little."]}, "run_times": {"this_property": ["r²SCAN+rVV10 single point with electric field gradients (28 atoms, 80 k-points): 25 s on 16 vCPUs (AMD EPYC).", "r²SCAN+rVV10 single point (28 atoms, 80 k-points): 43 s on 16 vCPUs (AMD EPYC).", "Together these used 18 vCPU-minutes."]}}